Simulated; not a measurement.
{"formula": "YScAl4", "space_group": "F-43m", "property": "surface energy and work function", "of": {"face": "(1 1 1)", "terminations": ["3 Al, with Sc at 1.67 Å beneath it as cut", "Y, with Al at 0.56 Å beneath it as cut"]}, "method": {"name": "r²SCAN on a slab", "program": "dft", "known_error": "In our r²SCAN tests, work functions were 0.2 eV too low on average and up to 0.7 (37 faces of 16 crystals), and five elements' mean surface energies within 21% of measurement; compounds' are untested."}, "notes": ["The surface stress is rough: in our test on one face of a metal, it went from 0.8 to 1.9 N/m with the mesh and the thickness.", "The cut breaks 23.3 Y–Al (3.20 Å), 11.6 Al–Al (2.73 Å), 11.6 Sc–Al (3.20 Å) and 3.9 Y–Sc (3.34 Å) bonds per nm², for the two new faces together.", "The slab's two sides differ, so its energy and stress are their means, and any pair of numbers is in the order of the terminations.", "The slab is bare and stoichiometric. A learned potential (PET-OMat) chose its cut and starting positions, from which r²SCAN relaxed it, with its middle held. A reconstruction may have been missed, and no other thickness was tried."], "structure": {"cell": {"a": 7.712}, "sites": [["Y", "4a", 0, 0, 0], ["Sc", "4c", 0.25, 0.25, 0.25], ["Al", "16e", 0.6248, 0.6248, 0.6248]], "relaxed_in": "r²SCAN", "starting_structure": "a calculated one from the Alexandria database", "slab": {"atoms": 18, "thickness_A": 13.4, "surface_cell": {"a": 5.45, "b": 5.45, "gamma": 120.0}}}, "values": {"mean_surface_energy_J_per_m2": 1.4, "work_function_eV": [4.4, 3.07], "mean_tensile_surface_stress_averaged_over_directions_N_per_m": 2.0, "outer_atoms_move_out_from_slab_middle_A": [{"Al": -0.03}, {"Y": 0.02}]}, "ground_state": {"method": "r²SCAN", "program": "dft", "energy_above_hull_meV_per_atom": 11, "magnetic_order": "none"}, "notes_on_the_results": {"notes": ["Another cut of this face gives 1.38 J/m², as the mean of its two sides."]}, "run_times": {"this_property": ["The learned potential PET-OMat, first guess at the structure, which DFT may not use (6 atoms): 9 s on 4 vCPUs (AMD EPYC).", "The learned potential PET-OMat, screening and relaxations of candidate slabs, 3 runs (at most 112 atoms): from 41 s (1 face) to 2.0 min (7 faces) on 16 vCPUs (AMD EPYC), summing to 3.4 min.", "r²SCAN relaxation in a fixed cell, 7 runs (cell with vacuum): from 8 s (18 atoms, 49 k-points, 4 steps) to 40 s (48 atoms, 25 k-points, 5 steps) on 16 vCPUs, summing to 3.0 min.", "r²SCAN single point, 8 runs: from 7 s (18 atoms, 100 k-points, cell with vacuum) to 59 s (30 atoms, 80 k-points, cell with vacuum) on 16 vCPUs, summing to 3.6 min.", "r²SCAN single point, 3 runs (6 atoms): from 52 s (1,500 k-points) to 64 s (1,920 k-points) on 4 vCPUs (Intel Xeon), summing to 2.9 min.", "Together these used 2.9 vCPU-hours.", "These runs were for 7 cuts of its faces together."]}}